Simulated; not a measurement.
{"formula": "CuZn2InS4", "space_group": "I-42m", "property": "band gap's change with temperature", "method": {"name": "the non-adiabatic theory of Allen, Heine and Cardona, with r²SCAN's electrons and harmonic phonons from displaced atoms in a supercell, and a learned potential's thermal expansion", "program": "VASP 6.6.1, with our DFT code for the Born charges, the electronic permittivity and the expansion's effect on the gap; UPET 0.3.1 for the learned potentials; phonopy 4.13.0 to test the phonons; and our own scripts for the force constants, the longest polar waves, Fröhlich's estimate and the expansion", "known_error": "In our tests on tetrahedral group IV, III–V and II–VI semiconductors, 12 slopes near 300 K were typically 12% off measurement, mostly too gentle, and 15 zero-point shifts 40% off (most against the values in Miglio et al., arXiv:2011.12765), mostly too large in size, but other crystals may err far more: in LiH the method missed nearly all of the gap's measured fall from 0 to 300 K."}, "notes": ["Each shift, and each change of the cell, is from the static crystal, whose atoms are at rest. A band edge's shift is positive upward in energy. The edges' wave vectors are the ground state's, and a real or warm crystal may order its valleys otherwise. Excitons, spin–orbit coupling and the phonons' anharmonicity are left out.", "The thermal expansion is by the quasi-harmonic approximation to first order, in the learned potential PET-OMAD, on a structure that the potential relaxed and DFT didn't. Its strains are put on the cell that is given, and DFT gives their effect on the gap.", "Such potentials' expansions are typically 10 to 20% off measurement, and sometimes far more, and they often err on which axis expands more.", "The phonons were calculated in one supercell, of 64 atoms and with one wave vector for its electrons, and interpolated to a mesh of 16×16×16, with a correction for longer polar waves.", "The interpolation has the atoms' dipoles but not their quadrupoles, which overstates the piezoelectric coupling to sound, and can steepen the gap's fall by a few hundredths of a meV/K.", "The real gap of some compounds of Cu widens with warming. If this is such a crystal, even the slope's sign may be wrong. After our tests, and with our DFT code, this method gave PbTe +0.03 meV/K in all and −0.08 at a fixed lattice, against a measured +0.3 to +0.5 (quoted in arXiv:1809.02643).", "Fröhlich's binding, αħω, is what the field of the polar phonons alone would give a carrier at its band edge, and is only for comparison. Its mass is the square of the mean of √m over directions and over the edge's bands, a polar phonon's energy from the edge.", "The gap at 300 K is the ground state's gap plus the shift, so it has that gap's error.", "The remaining notes are on the crystal's structure and ground state.", "r²SCAN puts Cu's and Ag's filled d levels too high, so such a compound's gap is typically 0.6 to 1.1 eV too narrow, and can close."], "values": {"slope_at_300_K_meV_per_K": -0.38, "zero_point_shift_meV": -99, "shift_at_300_K_meV": -168, "change_from_0_to_300_K_meV": -69, "band_gap_at_300_K_in_r²SCAN_eV": 1.02, "by_vibrations_at_a_fixed_lattice": {"slope_at_300_K_meV_per_K": -0.28, "zero_point_shift_meV": -74, "shift_at_300_K_meV": -127}, "by_thermal_expansion": {"slope_at_300_K_meV_per_K": -0.1, "zero_point_shift_meV": -25, "shift_at_300_K_meV": -41}, "valence_edge_at_a_fixed_lattice": {"at": "Γ", "slope_at_300_K_meV_per_K": 0.09, "zero_point_shift_meV": 35, "shift_at_300_K_meV": 50}, "conduction_edge_at_a_fixed_lattice": {"at": "Γ", "slope_at_300_K_meV_per_K": -0.19, "zero_point_shift_meV": -38, "shift_at_300_K_meV": -77}, "frohlich_coupling": {"hole": 0.87, "electron": 0.37}, "frohlich_binding_meV": {"hole": 33, "electron": 14}, "frohlich_mass_m_e": {"hole": 0.91, "electron": 0.17}, "mean_electronic_permittivity": 6.6, "mean_static_permittivity": 9.6, "mean_polar_phonon_meV": 38, "mean_phonon_meV": 25, "rms_displacement_along_one_axis_pm": {"S": {"0 K": 5.0, "300 K": 9.1}, "Cu": {"0 K": 5.3, "300 K": 12.3}, "Zn": {"0 K": 4.8, "300 K": 10.4}, "In": {"0 K": 4.0, "300 K": 9.7}}, "volume_change_in_a_learned_potential_percent": {"0 K": 0.57, "300 K": 0.93}, "axes_change_at_300_K_in_a_learned_potential_percent": {"a": 0.26, "c": 0.4}}, "structure": {"cell": {"a": 5.454, "c": 10.958}, "sites": [["Cu", "2a", 0, 0, 0], ["Zn", "4d", 0, 0.5, 0.25], ["In", "2b", 0, 0, 0.5], ["S", "8i", 0.2362, 0.2362, 0.1286]], "relaxed_in": "r²SCAN", "starting_structure": "a calculated one from the Materials Project"}, "ground_state": {"method": "r²SCAN", "program": "our DFT code", "energy_above_hull_meV_per_atom": 5, "band_gap_eV": 1.19, "magnetic_order": "none"}, "notes_on_the_results": {"notes": ["A second learned potential, PET-MAD, gives its own expansion, likewise of a structure that it relaxed, which moves the gap by −22 meV at 0 K and −36 meV at 300 K, with a slope of −0.089 meV/K.", "Halving that mesh moves the shifts at 0 and 300 K by 10 and 3 meV, and the slope by 0.03 meV/K.", "In VASP's runs for the vibrations, the gap between the wave vectors of the ground state's edges is 1.21 eV before any shift."]}, "run_times": {"this_property": ["Our DFT code, r²SCAN single point, 5 runs (8 atoms): from 8 s to 12 s (both of those: 245 k-points) on 4 vCPUs (AMD EPYC), summing to 51 s.", "Our DFT code, r²SCAN DFPT permittivity and Born charges with their ground state (8 atoms, 147 k-points, further k-points of its own for the field's response): 15 s on 16 vCPUs (AMD EPYC).", "The learned potential PET-OMAD, relaxation, and quasi-harmonic phonons in supercells (8-atom unit cell): 1.7 min on 4 vCPUs (AMD EPYC).", "Our DFT code, r²SCAN single point with band energies, 4 runs (8 atoms, 75 k-points, bands at 40 k-points): 9 s each on 4 vCPUs (AMD EPYC), summing to 36 s.", "The learned potential PET-MAD, relaxation, and quasi-harmonic phonons in supercells (8-atom unit cell): 3.7 min on 4 vCPUs (AMD EPYC).", "Our DFT code, r²SCAN single point, 3 runs (8 atoms, 245 k-points): 9 s each on 4 vCPUs (AMD EPYC), summing to 27 s.", "Our DFT code, r²SCAN single point with band energies, 3 runs (8 atoms, 75 k-points, bands at 40 k-points): 10 to 12 s each on 4 vCPUs (AMD EPYC), summing to 34 s."]}}